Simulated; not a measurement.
{"formula": "KMn5S8", "space_group": "P-1", "property": "magnetic ground state among collinear orders", "method": {"name": "r²SCAN", "program": "dft", "known_error": "On insulators without a U in our tests, it told rightly whether a magnet has a net moment or is an antiferromagnet in 124 of 135, missed measured ordered moments by 0.4 μB on average, and gave an order to 9 of 22 that really have none. Its competing phases and elements may have used any of our builds. Put on one zero, their energies agreed within 0.13 meV per atom in nine of ten, but about one magnetic run in fifty ended in another state."}, "notes": ["The moments are spins alone, and a site's is that within a sphere whose radius is about 0.4 of its atom's shortest bond.", "A label such as Mn1 counts that element's sites, in the structure's order."], "caution": "Some of these results are doubtful; see the notes after them.", "structure": {"cell": {"a": 3.706, "b": 8.628, "c": 8.936, "alpha": 105.09, "beta": 95.88, "gamma": 90.96}, "sites": [["K", "1a", 0, 0, 0], ["Mn", "1e", 0.5, 0.5, 0], ["Mn", "2i", 0.0692, 0.4594, 0.3036], ["Mn", "2i", 0.2308, 0.8365, 0.418], ["S", "2i", 0.0956, 0.6528, 0.1617], ["S", "2i", 0.1989, 0.3393, 0.5108], ["S", "2i", 0.3335, 0.0161, 0.6616], ["S", "2i", 0.4908, 0.681, 0.8435]], "relaxed_in": "r²SCAN", "starting_structure": "a calculated one from the Alexandria database"}, "values": {"magnetic_order": "antiferromagnetic", "kind_of_order_is_decided_in_this_method": true, "net_moment_μB_per_formula_unit": 0.0, "site_moments_μB": {"Mn1": [3.55, -3.55], "Mn2": [3.61, -3.61], "Mn3": [3.55, -3.55], "S1": [0.05, -0.05], "S2": [0.05, -0.05], "S3": [0.12, -0.12], "S4": [0.09, -0.09]}, "list_of_orders": [{"order": "spins opposed in none of the Mn2–Mn3 pairs at 3.12 Å, all of the Mn3–Mn3 pairs at 3.36 Å, none of the Mn1–Mn3 pairs at 4.47 Å, none of the Mn2–Mn3 pairs at 4.75 Å, all at 5.75 Å and none of the Mn1–Mn2 pairs at 6.11 Å", "energy_meV_per_magnetic_atom": -3.4}, {"order": "the ground state's order (spins opposed in all of the Mn2–Mn3 pairs at 3.12 Å, half of the Mn3–Mn3 pairs at 3.36 Å, half of the Mn1–Mn3 pairs at 4.47 Å, none of the Mn2–Mn3 pairs at 4.75 Å, none at 5.75 Å and 2/3 of the Mn1–Mn2 pairs at 6.11 Å)", "energy_meV_per_magnetic_atom": -0.6}, {"order": "parallel spins", "energy_meV_per_magnetic_atom": 0}]}, "ground_state": {"method": "r²SCAN", "program": "dft", "energy_above_hull_meV_per_atom": 15}, "notes_on_the_results": {"notes": ["By their coarse meshes of k-points, the list's energies can be several meV off.", "The crystal's relaxation began in space group C2/m with 14 atoms in the primitive cell, and didn't keep that symmetry.", "Spins are opposed in all of the Mn2–Mn3 pairs at 3.17 Å and in none of the Mn3–Mn3 pairs at 3.34 Å.", "This is the lowest state found from 33 collinear starts. The list's distances and energies, per Mn, are from rougher runs with fewer k-points, on the structure to which parallel spins first relaxed. With the two compared states relaxed and with the full k-points, this state lies 37 meV per Mn below parallel spins. The order that is lowest in the list was relaxed too, and ended clearly higher. The list leaves out further states, from +0.6 up.", "This order ends lower than in the list, after a relaxation that strains the crystal by up to 6.7% and shifts atoms by up to 0.31 Å.", "Parallel spins gain 10.1 meV per Mn by a distortion that changes the crystal's symmetry, to which an opposed order led, and the comparison allows for that.", "Without a U, the gap in r²SCAN of a compound with moments on an open d shell can be several times too narrow."]}}